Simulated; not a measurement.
{"formula": "Ni2FeTe2", "space_group": "P2_1/m", "property": "plasma frequency and Fermi velocity", "method": {"name": "r²SCAN", "program": "The DFT code and BoltzTraP2 26.3.1", "known_error": "In our tests on 28 metals, its plasma frequencies missed the measured ones by 13% in the median and were mostly too high, most of all in the magnets Fe and FeSn, at 1.7 and 2.6 times the measured."}, "notes": ["BoltzTraP2 interpolated the bands from 310 irreducible k-points. The sums over the Fermi surface are at 300 K, without spin–orbit coupling. The plasma frequency is Drude's, unscreened. All electrons are taken to have one mean free path λ, which isn't calculated. Correlations that make electrons heavier are left out.", "These are the figures of the magnetic order that is given, and can change much with that order.", "The remaining notes are on the crystal's structure and ground state.", "r²SCAN can give a metal moments that are too large, or that the real one lacks, and can choose the wrong order."], "caution": "The crystal's structure or ground state is in some doubt; see the notes after the results.", "values": {"plasma_frequency_eV": 2.75, "rms_fermi_velocity_1e5_m_per_s": 3.48, "resistivity_times_mean_free_path_1e-16_ohm_m2": 24.6, "lowest_plasma_frequency_eV": 2.22, "highest_plasma_frequency_eV": 3.43, "resistivity_times_mean_free_path_along_best_axis_1e-16_ohm_m2": 15.7, "resistivity_times_mean_free_path_along_worst_axis_1e-16_ohm_m2": 35.2, "spin_polarisation_of_current_percent": 44}, "structure": {"cell": {"a": 6.451, "b": 3.781, "c": 7.441, "beta": 90.03}, "sites": [["Ni", "2e", 0.008, 0.25, 0.1356], ["Ni", "2e", 0.711, 0.25, 0.3689], ["Fe", "2e", 0.9918, 0.25, 0.6167], ["Te", "2e", 0.2612, 0.25, 0.8798], ["Te", "2e", 0.3039, 0.25, 0.3726]], "relaxed_in": "r²SCAN", "starting_structure": "a calculated one, made by putting other elements into a structure from the Materials Project or the Crystallography Open Database and relaxing it with the learned potential PET-OMat"}, "ground_state": {"method": "r²SCAN", "program": "dft", "energy_above_hull_meV_per_atom": 63, "magnetic_order": "ferromagnetic", "kind_of_order_is_decided_in_this_method": false}, "notes_on_the_results": {"notes": ["The plasma frequency is 3.43 eV along b, 2.46 at 7° from the normal to the bc plane and 2.22 at 7° from c, with a root mean square of 2.75.", "The resistivity times λ is 15.7 × 10⁻¹⁶ Ω m² along b, 33.6 at 23° from the normal to the bc plane and 35.2 at 18° from [10−1], with a harmonic mean of 24.6.", "The mean plasma frequency is 2.34 eV for the majority spin and 1.46 eV for the minority spin, which add in squares. In these sums the two spins have 0.21 and 0.22 states per eV and atom, with root-mean-square velocities of 4.26 and 2.56 × 10⁵ m/s. With one relaxation time, the current's spin polarisation is 44%, in favour of the majority spin.", "The remaining notes are on the crystal's structure and ground state.", "The magnetic order is undecided, since the lowest states are too close to rank with confidence."]}, "run_times": {"this_property": ["r²SCAN single point with band energies, 3 runs (10 atoms, 480 k-points, spin-polarised): from 24 s (bands at 110 k-points) to 28 s (bands at 320 k-points) on 16 vCPUs (AMD EPYC), summing to 80 s.", "BoltzTraP2, band interpolation and Boltzmann transport, 2 runs (10 atoms, 12 bands): 4 s (110 irreducible k-points) and 4 s (310 irreducible k-points) on 4 vCPUs (Intel Xeon).", "Together these used 22 vCPU-minutes."]}}